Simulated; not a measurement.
{"formula": "Sr3Al3TaSi2O14", "space_group": "P321", "property": "surface energy and band edges", "of": {"face": "(1 0 -1 0)", "termination": "O, with Sr at 0.73 Å beneath it as cut"}, "method": {"name": "r²SCAN on a slab", "program": "dft"}, "notes": ["The cut isn't flat, but goes round some atoms.", "The cut breaks 14.6 Sr–O (2.58 to 2.91 Å) and 4.9 Al–O (1.78 Å) bonds per nm², for the two new faces together.", "The slab is bare and stoichiometric. A learned potential (PET-OMat) chose its cut and starting positions, from which r²SCAN relaxed it.", "The values leave out spin–orbit coupling.", "The remaining notes are on the crystal's structure and ground state.", "In a wide-gap oxide of Ti, V, Nb, Ta, Mo or W, the gap in r²SCAN is typically 0 to 15% below the measured edge of absorption, by our tests."], "caution": "Some of these results are doubtful; see the notes after them.", "structure": {"cell": {"a": 8.234, "c": 5.006}, "sites": [["Sr", "3e", 0.4263, 0, 0], ["Al", "3f", 0.742, 0, 0.5], ["Ta", "1a", 0, 0, 0], ["Si", "2d", "1/3", "2/3", 0.4711], ["O", "2d", "1/3", "2/3", 0.79], ["O", "6g", 0.1032, 0.2231, 0.7638], ["O", "6g", 0.1651, 0.694, 0.3415]], "relaxed_in": "r²SCAN", "starting_structure": "a calculated one from the Materials Cloud three-dimensional crystals database, as copied in the data set Massive Atomic Diversity", "slab": {"atoms": 46, "thickness_A": 14.3, "surface_cell": {"a": 5.01, "b": 8.23, "gamma": 90.0}}}, "values": {"surface_energy_J_per_m2": null, "ionisation_energy_eV": null, "electron_affinity_eV": null}, "ground_state": {"method": "r²SCAN", "program": "dft", "energy_above_hull_meV_per_atom": 0, "magnetic_order": "none"}, "notes_on_the_results": {"notes": ["More than 3.5 Å below the face, neighbouring atoms move 0.5 Å against each other as the slab relaxes, so it may no longer be a piece of this crystal. So its figures are unreliable, and none is given as a value."], "on_the_method": {"known_error": "None applies, since it gives no value."}}, "run_times": {"this_property": ["The learned potential PET-OMat, first guess at the structure, which DFT may not use (23 atoms): 9 s on 4 vCPUs (AMD EPYC).", "The learned potential PET-OMat, screening and relaxations of candidate slabs, 4 runs (at most 128 atoms): from 86 s (1 face) to 8.6 min (13 faces) on 16 vCPUs, summing to 16 min.", "r²SCAN relaxation in a fixed cell, 4 runs (cell with vacuum): from 38 s (46 atoms, 8 k-points, 8 steps) to 6.3 min (115 atoms, 24 k-points, 8 steps) on 16 vCPUs (AMD EPYC), summing to 10 min.", "r²SCAN single point, 15 runs: from 29 s (46 atoms, 12 k-points, cell with vacuum) to 9.0 min (138 atoms, 36 k-points, cell with vacuum) on 16 vCPUs (AMD EPYC), summing to 47 min.", "r²SCAN single point, 4 runs (23 atoms): from 17 s to 37 s (both of those: 48 k-points) on 4 vCPUs, summing to 2.0 min.", "HSE06 single point with band energies (23 atoms, 36 k-points, bands at 5 k-points): 34 s on 16 vCPUs (AMD EPYC).", "r²SCAN single point with band energies (23 atoms, 36 k-points, bands at 1 k-point): 24 s on 4 vCPUs (Intel Xeon).", "HSE06 single point (69 atoms, 8 k-points, cell with vacuum): 60 min on 16 vCPUs (AMD EPYC).", "Together these used 36 vCPU-hours.", "These runs were for 5 cuts of its faces together."]}}